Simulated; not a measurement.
{"formula": "La2GeI2", "space_group": "R-3m", "property": "point defect", "of": {"defect": "Mg on La's site"}, "method": {"name": "HSE06 supercell at one k-point, with the atoms held where r²SCAN+rVV10 left them after a search in PBEsol, and corrected for its size", "program": "VASP 6.6.1, with our DFT code for the band gap and the permittivities, and pydefect 0.10.1 for the correction"}, "notes": ["Charges from +1 to −1 were calculated, in a supercell of 50 atoms whose images lie 11.8 Å apart. There, at one mean-value k-point, away from Γ, VASP relaxed nine defect structures with PBEsol, and then, with r²SCAN+rVV10, the best at each charge that the defect held. A relaxation stops, often at its first step in the second functional, once it is predicted to gain under 4 meV more in the first or 8 meV in the second, and that gain is counted. One that runs out of steps may have up to 50 meV left. The size correction (after Kumagai and Oba) uses a static permittivity of 7 to 35 by axis.", "Only the nearest neighbours are listed, so longer bonds may be left out."], "caution": "Some of these results are doubtful; see the notes after them.", "values": {"host_band_gap_eV": 0.7, "stable_charges": [0, -1], "further_charges_may_be_stable": true, "transition_levels": [{"charges": "0/-1", "above_valence_band_eV": null, "below_conduction_band_eV": null}]}, "structure": {"cell": {"a": 4.47, "c": 32.493}, "sites": [["La", "6c", 0, 0, 0.3851], ["Ge", "3a", 0, 0, 0], ["I", "6c", 0, 0, 0.2183]], "relaxed_in": "r²SCAN+rVV10", "starting_structure": "a measured one from the Crystallography Open Database"}, "ground_state": {"method": "r²SCAN+rVV10", "program": "our DFT code", "energy_above_hull_meV_per_atom": 0, "magnetic_order": "none"}, "notes_on_the_results": {"notes": ["VASP then ran HSE06 on two of the defect's structures and on the perfect cell, with the atoms held. Those are the states that were stable in r²SCAN or might become so, and the hybrid hasn't tested any other charge. The valence-band top is the perfect cell's highest level, moved by r²SCAN's step from its k-point to the true top, and the gap of 0.7 eV is HSE06's by our DFT code. These values leave out spin–orbit coupling, which narrows the ground state's gap by 0.08 eV.", "As the Fermi level rises through the gap, the defect's charge goes from 0 to −1. (0/−1) isn't settled: at a charge of 0, not every starting structure settled in the search for a distortion that traps its hole. It isn't known whether the defect can turn positive.", "Counting from the valence-band top, the study from r²SCAN+rVV10's energies, in the same gap, has (0/−1) not settled.", "At a charge of −1, it has 3 Ge at 2.83 to 2.86 Å and 1 I at 3.22 Å, where La had 3 Ge at 3.08 Å and 3 I at 3.30 Å (of which 2 I are now 3.68 to 3.76 Å away), and lies 0.6 Å off the site.", "In HSE06 some of the charge is in a band at a charge of 0, so that state is left out.", "Much of the conduction-band bottom lies on La, whose 4f levels r²SCAN+rVV10 misplaces, so the defect's levels are less sure than usual.", "These further numbers aren't settled. A state at a charge of 0 isn't counted, since some of the charge is in a band. If it is counted, then by HSE06's own states, at 0 and −1, (0/−1) lies 0.12 eV above the valence-band top. The energy of so spread a hole depends on the cell. At its one k-point, the perfect crystal's highest filled level lies 0.04 eV below the valence-band top, and the hole gains up to 0.07 eV by exchange with itself.", "The remaining notes are on the crystal's structure and ground state.", "At its size, the gap in r²SCAN+rVV10 is typically 20 to 40% too narrow, by our tests, and can be under half the real one."], "on_the_method": {"known_error": "Only two deep acceptors' levels were checked, which were 0.06 and 0.13 eV deeper than measured."}}, "run_times": {"this_property": ["Our DFT code, r²SCAN single point, 2 runs (5 atoms): 6 s (50 k-points) and 8 s (338 k-points) on 4 vCPUs (AMD EPYC).", "Our DFT code, r²SCAN single point with band energies, 2 runs (5 atoms, 121 k-points): 9 s (bands at 95 k-points) and 9 s (bands at 34 k-points) on 4 vCPUs (AMD EPYC).", "Our DFT code, HSE06 single point with band energies (5 atoms, 100 k-points, bands at 3 k-points): 80 s on 16 vCPUs (Intel Xeon).", "Our DFT code, r²SCAN single point with band energies (5 atoms, 98 k-points, bands at 4 k-points): 9 s on 4 vCPUs (Intel Xeon).", "Our DFT code, r²SCAN DFPT Γ-point phonons, permittivity and Born charges with their ground state (5 atoms, 338 k-points, further k-points of its own for the field's response): 88 s on 16 vCPUs (Intel Xeon).", "pydefect, finite-size charge corrections, 8 runs: 2 to 3 s each on 4 vCPUs (AMD EPYC), summing to 19 s.", "Its runs, timed or not, include those on the perfect crystal, and the semilocal search for the defect's structures."]}}